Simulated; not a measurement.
{"formula": "BaPdZn3", "space_group": "Cmcm", "property": "relaxed structure and formation energy", "method": {"name": "r²SCAN", "program": "dft", "known_error": "On alloys and other crystals with few anions or none in our tests, it missed measured formation enthalpies by 0.05 eV per atom and volumes by 1.5% on average. Its competing phases and elements may have used any of our builds. Put on one zero, their energies agreed within 0.13 meV per atom in nine of ten, but about one magnetic run in fifty ended in another state."}, "notes": ["A learned potential took the relaxation's first steps, and DFT finished it. No distortion of lower symmetry was looked for, except any that an order of spins or orbitals brings, so the crystal may be unstable against one.", "The hull is built from a list of measured and predicted phases of these elements, in the same method. Most of those were relaxed by a learned potential and then loosely by DFT, which in a few left the potential's cell as it was.", "In our tests the cohesive energies of 22 transition metals missed by 0.4 eV per atom on average, and a compound carries its elements' errors in proportion.", "The states at the Fermi level are averaged over about 0.1 eV.", "A label such as Zn1 counts that element's sites, in the structure's order.", "The formation energy is relative to bcc Ba, fcc Pd (ferromagnetic in r²SCAN, unlike the real metal; the moments lower that metal by about 10 meV per Pd atom) and hcp Zn.", "Our list of phases has no other structure of this formula, so none was compared."], "structure": {"cell": {"a": 6.484, "b": 11.74, "c": 5.527}, "sites": [["Ba", "4c", 0, 0.3893, 0.25], ["Pd", "4a", 0, 0, 0], ["Zn", "4c", 0, 0.8027, 0.25], ["Zn", "8g", 0.2121, 0.1414, 0.25]], "relaxed_in": "r²SCAN", "before_relaxation": {"source": "a calculated one from the Alexandria database", "space_group": "Cmcm", "cell": {"a": 6.499, "b": 11.955, "c": 5.615}, "sites": [["Ba", "4c", 0, 0.3878, 0.25], ["Pd", "4a", 0, 0, 0], ["Zn", "4c", 0, 0.8052, 0.25], ["Zn", "8g", 0.2163, 0.1402, 0.25]]}}, "values": {"formation_energy_eV_per_atom": -0.343, "energy_above_hull_meV_per_atom": 82, "cohesive_energy_eV_per_atom": 2.45, "band_gap_eV": 0.0, "states_at_fermi_level_per_eV_per_atom": 0.35, "unenhanced_sommerfeld_coefficient_mJ_per_K2_per_mol_of_atoms": 0.84, "density_g_per_cm3": 6.94, "volume_Å3_per_atom": 21.04, "magnetic_order": "none", "dimensions_of_bonding": 3, "is_polar": false, "nearest_neighbours_Å": {"Pd–Zn": 2.56, "Zn–Zn": 2.66, "Ba–Zn": 3.22}, "neighbours": {"Ba": "12 Zn at 3.22 to 3.57 Å, 4 Pd at 3.76 Å and 2 Ba at 3.79 Å", "Pd": "6 Zn (4 at 2.56 and 2 at 2.70 Å), 2 Pd at 2.76 Å and 4 Ba at 3.76 Å [icosahedron]", "Zn1": "6 Zn (2 at 2.66 and 4 at 3.16 Å), 2 Pd at 2.70 Å and 4 Ba (2 at 3.40 and 2 at 3.57 Å)", "Zn2": "2 Pd at 2.56 Å, 4 Zn (1 at 2.66, 1 at 2.75 and 2 at 3.16 Å) and 4 Ba (1 at 3.22, 2 at 3.35 and 1 at 3.50 Å)"}, "lowest_mixture_of_other_formulas": [{"formula": "BaPdZn2", "space_group": "Cmcm", "share_of_atoms": 0.4, "formation_energy_eV_per_atom": -0.471, "structure_is_from": "OQMD"}, {"formula": "BaZn5", "space_group": "Cmcm", "share_of_atoms": 0.3, "formation_energy_eV_per_atom": -0.26, "structure_is_from": "the Materials Project"}, {"formula": "BaPd2Zn3", "space_group": "Cmcm", "share_of_atoms": 0.3, "formation_energy_eV_per_atom": -0.529, "structure_is_from": "OQMD"}], "energy_above_that_mixture_meV_per_atom": 82}, "notes_on_the_results": {"notes": ["No lower state came from starting with parallel spins."]}, "run_times": {"relaxation_and_ground_state": ["The learned potential PET-MAD, first guess at the structure, which DFT may not use (10 atoms): 10 s on 4 vCPUs (Intel Xeon).", "r²SCAN single point, 5 runs (10 atoms): from 10 s (160 k-points, light settings) to 23 s (432 k-points) on 4 vCPUs (AMD EPYC), summing to 79 s.", "r²SCAN relaxation (10 atoms, 200 k-points, 5 steps): 11 s on 16 vCPUs (AMD EPYC).", "r²SCAN single point with band energies (10 atoms, 216 k-points, bands at 185 k-points): 12 s on 16 vCPUs (AMD EPYC).", "Together these used 12 vCPU-minutes."]}}